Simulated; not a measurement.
{"formula": "Hf3ZrO8", "space_group": "I-42m", "property": "electronic permittivity and Born charges", "method": {"name": "HSE06 perturbation theory, with the ions held, on the structure from r²SCAN", "program": "dft", "known_error": "In our tests of HSE06 on 19 crystals without moments, the electronic permittivity was typically 2% from the measured one, and at worst 35% too low."}, "notes": ["The indices and the reflectance, at normal incidence, hold well below the gap and above the vibrations, and the polarisability is by Clausius and Mossotti's relation. A single permittivity is a mean over directions, and the single index and the reflectance follow from the mean electronic permittivity. The principal indices are listed lowest first, and the birefringence is their spread.", "Tensors have x along a and y in the plane of a and b, and a Born tensor is that of the atom at its site's listed position, with a row for each direction of the field. An element's sites are numbered in the structure's order.", "The structure's stability wasn't tested in HSE06.", "The values leave out spin–orbit coupling.", "The remaining notes are on the crystal's structure and ground state.", "The gap in r²SCAN is typically 20 to 30% too narrow, by our tests."], "values": {"electronic_permittivity": 4.45, "refractive_index": 2.11, "principal_refractive_indices": [2.046, 2.141, 2.141], "birefringence": 0.095, "reflectance_below_the_gap": 0.127, "electronic_polarisability_Å3_per_formula_unit": 17.1, "electronic_permittivity_tensor": [[4.58, 0, 0], [0, 4.58, 0], [0, 0, 4.19]], "born_charges_e": [{"site": "Hf1", "mean": 5.23, "tensor": [[5.5, 0, 0], [0, 5.5, 0], [0, 0, 4.71]]}, {"site": "Hf2", "mean": 5.23, "tensor": [[5.43, -0.03, 0], [0.03, 5.43, 0], [0, 0, 4.83]]}, {"site": "Zr", "mean": 5.31, "tensor": [[5.54, 0, 0], [0, 5.54, 0], [0, 0, 4.85]]}, {"site": "O1", "mean": -2.64, "tensor": [[-2.75, -0.7, 0.02], [-0.7, -2.75, 0.02], [0.03, 0.03, -2.4]]}, {"site": "O2", "mean": -2.61, "tensor": [[-2.72, 0.66, 0.02], [0.66, -2.72, 0.02], [0, 0, -2.4]]}]}, "structure": {"cell": {"a": 5.067, "c": 10.419}, "sites": [["Hf", "2a", 0, 0, 0], ["Hf", "4d", 0, 0.5, 0.25], ["Zr", "2b", 0, 0, 0.5], ["O", "8i", 0.2487, 0.2487, 0.0985], ["O", "8i", 0.2498, 0.2498, 0.3478]], "relaxed_in": "r²SCAN", "starting_structure": "an ordered model of a disordered alloy, made by putting other elements into a structure from the Materials Project or the Crystallography Open Database and relaxing it with the learned potential PET-OMat"}, "ground_state": {"method": "r²SCAN", "program": "dft", "energy_above_hull_meV_per_atom": 43, "magnetic_order": "none"}, "run_times": {"this_property": ["HSE06 single point (12 atoms, 16 k-points): 9 s on 16 vCPUs (AMD EPYC).", "HSE06 DFPT permittivity and Born charges with their ground state (12 atoms, 16 k-points): 94 s on 16 vCPUs (AMD EPYC).", "Together these used 27 vCPU-minutes."]}}